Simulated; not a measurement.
{"formula": "NpNiAsN", "space_group": "P4/nmm", "property": "Mössbauer parameters", "of": {"nucleus": "237Np"}, "method": {"name": "r²SCAN", "program": "dft", "known_error": "In our tests its isomer shifts missed 6 measured ones by 6 mm/s on average, of a range of 92."}, "notes": ["The parameters are for atoms at rest. They are calculated with harder PAW data than usual. Velocities are for the γ ray of 59.54 keV. The coupling is eQVzz, for the ground level's tabulated quadrupole moment Q of +3886 mb (Stone, IAEA, INDC(NDS)-0833, 2021).", "The isomer shift is against NpAl₂, from the density at the nucleus by a straight line that is fitted to the measured shifts of 6 sites. So few sites, of which only one is in a metal, make the known error itself unsure. The one of Np(VI) was missed by 16 mm/s when it was left out of the fit. We haven't compared this nucleus's calculated couplings with measured ones.", "Spin–orbit coupling is left out, which can move the gradients at and beside Np. In our tests it moved some heavy elements' by next to nothing, and Bi's in Bi₂Se₃ by over half.", "The gradients are those of the magnetic state, whose order, uneven filling of the orbitals or slight distortion can give a site a gradient or an asymmetry that the structure's symmetry forbids.", "The remaining notes are on the crystal's structure and ground state.", "A partly filled 5f shell has several states in r²SCAN, and a calculation can end in one that is up to 0.1 eV per atom above the lowest, with another gap and another ranking of the magnetic orders. In our tests, r²SCAN's volumes for metals with moments on uranium, plutonium or americium ran from 6% too small to 15% too large.", "The ground state's moments on neptunium are the spins alone, without the orbital moments that spin–orbit coupling brings. The real moments on neptunium, and their order, may be quite different, and in many such metals they vanish.", "DFT can miss strong correlation in the 5f bands of neptunium, so the real states at the Fermi level may be quite different.", "r²SCAN can give a metal moments that are too large, or that the real one lacks, and can choose the wrong order."], "values": {"sites": {"Np": {"isomer_shift_mm_per_s": -7, "quadrupole_coupling_mm_per_s": null}}}, "structure": {"origin_choice": 2, "cell": {"a": 3.948, "c": 7.96}, "sites": [["Np", "2c", 0.25, 0.25, 0.3637], ["Ni", "2a", 0.75, 0.25, 0], ["As", "2c", 0.25, 0.25, 0.847], ["N", "2b", 0.75, 0.25, 0.5]], "relaxed_in": "r²SCAN", "starting_structure": "a calculated one from the Alexandria database"}, "ground_state": {"method": "r²SCAN", "program": "dft", "energy_above_hull_meV_per_atom": 0, "magnetic_order": "antiferromagnetic"}, "notes_on_the_results": {"notes": ["At Np the calculation gives a quadrupole coupling eQVzz of +64.22 mm/s, from Vzz = +32.8 along c and η = 0, with Vzz in 10²¹ V/m².", "No quadrupole coupling is given as a value, since the f shell may be partly filled, and this calculation can't be relied on for which of its orbitals are filled.", "No hyperfine field is given, since at Np it usually comes mostly from the 5f electrons' orbital moment, which needs spin–orbit coupling."]}, "run_times": {"this_property": ["r²SCAN single point with electric field gradients, 2 runs (16 atoms, spin-polarised, 800 eV cutoff): 2.1 min (392 k-points) and 3.4 min (768 k-points) on 16 vCPUs (Intel Xeon)."]}}